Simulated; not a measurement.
{"material": "Ta(110) on LaAlO₃(10−14) (rhombohedral perovskite structure)", "family": "metal films on oxides and halides", "design": {"metal": "Ta(110)", "substrate": "LaAlO3(10-14)"}, "interface": "Ta(110) on LaAlO₃(10−14) (rhombohedral perovskite structure)", "metal_structure": "bcc", "model": "A clean film on a clean face, at 0 K. It is strained to a common cell with at least six of its atoms to a layer, and never to a smaller one or a multiple of that, even where the two lattices match, so it usually meets the face at many different sites. The work of adhesion is the work to part them, or twice the metal's surface energy if that is less. The contact angle follows from it by the Young–Dupré equation.", "method": "r²SCAN+rVV10 with PAW at 450 eV, in the DFT code. The learned potential PET-MAD searched for the face's reconstruction and the film's placing, and DFT relaxed the lowest that it found, with the ceramic's lower half held and the film's outer layers rigid. There is no dipole correction. Each material's crystal and surface energy, and an insulator's band edges, were calculated once beforehand, and aren't among this design's timed runs.", "check_against_measurements": {"summary": "The work of adhesion was compared with published wetting, mostly read at second hand (Harding 1970, Ogino 1973, Li 1992, Gladkikh 2015, and others). Nearly all is of liquid drops, whose works were divided by 0.78, the median ratio of the liquids' measured tensions to the calculated surface energies. On 46 pairs, changes were 0.73 J/m² off, against 0.84 for predicting none, but changes of substrate alone were no better than predicting none, and Fe, Co and Ni on silica came out about 1 J/m² too low. So the least change is supported only for a change of metal. A single contact angle, fitted to all pairs, does better, at 0.60. Pairs that reacted in the laboratory were left out, though some are allowed here, such as Ti on MgO. The angle was not scored, and the height and the barrier are unchecked. Three pairs that were found later, on Y₂O₃ and BaTiO₃, were missed by 0.4 to 0.6 J/m², and leave those figures nearly as they are. Only 16 of the listed crystals were compared, so the rest are unchecked, as are films of Sb, Bi and compounds.", "properties": {"work of adhesion": {"bar": "missed, with an error in a change of 0.73 J/m² where at most 0.45 was allowed, and 73% of signs right where 80% were needed", "least_change_taken_as_resolved": "0.8 J/m²"}}, "failed": {"a work of adhesion's change between two substrates": "an error in a change of 0.68 J/m², against a bar of 0.45 and 0.60 for predicting no change"}}, "work_of_adhesion_J_per_m2": 2.05, "work_to_part_J_per_m2": 2.05, "work_to_part_before_sides_relax_J_per_m2": 3.12, "work_to_part_by_PET_MAD_J_per_m2": 1.55, "contact_angle_degrees": 106, "metal_surface_energy_J_per_m2": 2.86, "ceramic_surface_energy_mean_of_both_faces_J_per_m2": 1.85, "first_layer_above_highest_ceramic_atom_angstrom": 1.44, "first_layer_to_nearest_ceramic_atom": {"Ta–O": {"least_angstrom": 2.14, "mean_angstrom": 2.31}, "Ta–La": {"least_angstrom": 3.09, "mean_angstrom": 3.49}, "Ta–Al": {"least_angstrom": 2.98, "mean_angstrom": 3.44}}, "in_the_top_angstrom_of_a_cell_of_the_bare_face": "4 O and 2 La", "area_angstrom2": 81.0, "film_principal_strains": [-0.0204, -0.0213], "angle_as_laid_between_film_shortest_in_plane_bond_and_face_shortest_repeat_degrees": 29.5, "k_mesh": [5, 2, 1], "electron_barrier_with_HSE06_edges_eV": 1.04, "ceramic_HSE06_gap_on_its_mesh_eV": 5.29, "barrier_range_over_the_middle_atoms_eV": 0.31, "barrier_definition": "The bulk's HSE06 conduction edge, lined up on the electrostatic potential at the slab's middle atoms, less the slab's r²SCAN+rVV10 Fermi level. The range is the span of those atoms' line-ups. That span is between single sites of a thin, relaxed slab, and isn't the mean's error. In 173 test designs the innermost atoms alone moved the mean by at most about 0.25 eV.", "bulk_HSE06_and_r2SCAN_edges_seconds_on_16_CPUs": 36, "crystals": ["LaAlO₃ is indexed in R-3c, with a = 5.353 Å, c = 13.077 Å, as DFT relaxed it. It started from the Crystallography Open Database's entry 1521190, which PET-MAD relaxed first."], "structure_relaxed_by_PET_MAD": {"cell_angstrom": [[-3.093, 4.37, 0.0], [-12.348, -8.739, 0.0], [0.0, 0.0, 30.049]], "elements": ["O", "O", "O", "O", "La", "La", "Al", "Al", "Al", "Al", "La", "La", "O", "O", "O", "O", "O", "O", "O", "O", "O", "O", "O", "O", "La", "La", "La", "La", "Al", "Al", "Al", "Al", "O", "O", "O", "O", "O", "O", "O", "O", "O", "O", "O", "O", "La", "La", "La", "La", "Al", "Al", "Al", "Al", "O", "O", "O", "O", "O", "O", "O", "O", "O", "O", "O", "O", "La", "La", "Al", "Al", "La", "La", "Al", "Al", "O", "O", "O", "O", "O", "O", "O", "O", "Ta", "Ta", "Ta", "Ta", "Ta", "Ta", "Ta", "Ta", "Ta", "Ta", "Ta", "Ta", "Ta", "Ta", "Ta", "Ta", "Ta", "Ta", "Ta", "Ta", "Ta", "Ta", "Ta", "Ta", "Ta", "Ta", "Ta", "Ta", "Ta", "Ta", "Ta", "Ta", "Ta", "Ta", "Ta", "Ta", "Ta", "Ta", "Ta", "Ta", "Ta", "Ta", "Ta", "Ta"], "positions_angstrom": [[-5.192, 0.827, 5.5], [-11.366, -3.542, 5.5], [-7.125, -2.988, 5.5], [-13.299, -7.357, 5.5], [-6.18, -1.087, 6.442], [-12.354, -5.456, 6.442], [-6.291, -4.184, 6.59], [-12.465, -8.553, 6.59], [-6.043, 2.012, 6.59], [-12.217, -2.358, 6.59], [-3.085, 1.086, 6.442], [-9.259, -3.283, 6.442], [-7.694, 1.06, 6.476], [-13.868, -3.309, 6.476], [-1.564, -1.055, 6.476], [-7.738, -5.425, 6.476], [-3.945, -1.035, 7.612], [-10.119, -5.405, 7.612], [-2.294, 3.178, 7.612], [-8.467, -1.192, 7.612], [-5.43, 1.244, 8.087], [-11.604, -3.126, 8.087], [-6.812, -3.35, 8.087], [-12.986, -7.72, 8.087], [-1.53, -1.082, 9.212], [-7.704, -5.452, 9.212], [-7.708, 1.101, 9.212], [-13.882, -3.268, 9.212], [-4.616, 0.005, 9.183], [-10.79, -4.365, 9.183], [-7.71, -2.17, 9.183], [-13.883, -6.54, 9.183], [-3.015, 1.014, 9.175], [-9.189, -3.355, 9.175], [-6.226, -0.996, 9.175], [-12.399, -5.365, 9.175], [-2.43, 3.291, 10.459], [-8.604, -1.079, 10.459], [-3.884, -1.201, 10.459], [-10.058, -5.57, 10.459], [-5.257, 1.106, 10.608], [-11.431, -3.263, 10.608], [-6.884, -3.141, 10.608], [-13.058, -7.511, 10.608], [-6.147, -1.074, 11.846], [-12.317, -5.44, 11.839], [-3.064, 1.1, 11.777], [-9.232, -3.238, 11.842], [-6.147, -4.346, 11.855], [-12.331, -8.734, 11.853], [-6.149, 2.202, 11.851], [-12.332, -2.172, 11.868], [-7.632, 1.043, 11.89], [-13.828, -3.363, 11.905], [-1.587, -0.99, 11.834], [-7.757, -5.354, 11.878], [-3.855, -1.012, 13.147], [-10.085, -5.447, 13.176], [-2.358, 3.117, 13.092], [-8.454, -1.154, 13.101], [-6.823, -3.306, 13.361], [-13.05, -7.716, 13.379], [-5.342, 1.204, 13.342], [-11.564, -3.148, 13.332], [-1.501, -1.094, 14.433], [-7.672, -5.394, 14.463], [-4.611, -0.014, 14.57], [-10.777, -4.342, 14.523], [-7.693, 1.152, 14.496], [-13.861, -3.273, 14.537], [-7.707, -2.118, 14.56], [-13.887, -6.507, 14.534], [-3.034, 1.057, 14.792], [-9.206, -3.291, 14.437], [-6.13, -1.059, 14.453], [-12.403, -5.375, 14.422], [-14.751, -5.283, 15.702], [-8.558, -0.91, 15.719], [-3.622, -1.226, 15.811], [-10.239, -5.365, 16.01], [-18.478, -3.547, 17.035], [-15.852, -4.559, 17.369], [-16.512, -1.473, 17.372], [-20.436, -5.528, 17.478], [-17.928, -6.742, 17.363], [-22.294, -7.589, 17.625], [-19.835, -8.797, 17.507], [-24.182, -9.533, 17.595], [-24.788, -6.383, 17.393], [-26.222, -11.307, 17.554], [-26.807, -8.286, 17.442], [-18.713, -1.936, 19.677], [-16.187, -3.106, 19.77], [-13.677, -4.334, 19.782], [-20.642, -3.912, 19.781], [-18.126, -5.094, 19.701], [-22.583, -5.924, 19.825], [-20.058, -7.095, 19.81], [-24.548, -7.912, 19.84], [-22.016, -9.129, 19.844], [-26.554, -9.873, 19.805], [-24.019, -11.108, 19.85], [-18.406, -3.531, 22.219], [-15.878, -4.723, 22.219], [-16.442, -1.545, 22.219], [-20.37, -5.518, 22.219], [-17.842, -6.709, 22.219], [-22.334, -7.504, 22.219], [-19.806, -8.695, 22.219], [-24.298, -9.49, 22.219], [-24.862, -6.312, 22.219], [-26.262, -11.476, 22.219], [-26.826, -8.298, 22.219], [-18.688, -1.942, 24.549], [-16.16, -3.134, 24.549], [-13.632, -4.326, 24.549], [-20.652, -3.929, 24.549], [-18.124, -5.12, 24.549], [-22.616, -5.915, 24.549], [-20.088, -7.106, 24.549], [-24.58, -7.901, 24.549], [-22.052, -9.093, 24.549], [-26.544, -9.887, 24.549], [-24.016, -11.079, 24.549]]}, "structure_relaxed_by_DFT": {"cell_angstrom": [[-3.093, 4.37, 0.0], [-12.348, -8.739, 0.0], [0.0, 0.0, 30.049]], "elements": ["O", "O", "O", "O", "La", "La", "Al", "Al", "Al", "Al", "La", "La", "O", "O", "O", "O", "O", "O", "O", "O", "O", "O", "O", "O", "La", "La", "La", "La", "Al", "Al", "Al", "Al", "O", "O", "O", "O", "O", "O", "O", "O", "O", "O", "O", "O", "La", "La", "La", "La", "Al", "Al", "Al", "Al", "O", "O", "O", "O", "O", "O", "O", "O", "O", "O", "O", "O", "La", "La", "Al", "Al", "La", "La", "Al", "Al", "O", "O", "O", "O", "O", "O", "O", "O", "Ta", "Ta", "Ta", "Ta", "Ta", "Ta", "Ta", "Ta", "Ta", "Ta", "Ta", "Ta", "Ta", "Ta", "Ta", "Ta", "Ta", "Ta", "Ta", "Ta", "Ta", "Ta", "Ta", "Ta", "Ta", "Ta", "Ta", "Ta", "Ta", "Ta", "Ta", "Ta", "Ta", "Ta", "Ta", "Ta", "Ta", "Ta", "Ta", "Ta", "Ta", "Ta", "Ta", "Ta"], "positions_angstrom": [[-5.192, 0.827, 5.5], [-11.366, -3.542, 5.5], [-7.125, -2.988, 5.5], [-13.299, -7.357, 5.5], [-6.18, -1.087, 6.442], [-12.354, -5.456, 6.442], [-6.291, -4.184, 6.59], [-12.465, -8.553, 6.59], [-6.043, 2.012, 6.59], [-12.217, -2.358, 6.59], [-3.085, 1.086, 6.442], [-9.259, -3.283, 6.442], [-7.694, 1.06, 6.476], [-13.868, -3.309, 6.476], [-1.564, -1.055, 6.476], [-7.738, -5.425, 6.476], [-3.945, -1.035, 7.612], [-10.119, -5.405, 7.612], [-2.294, 3.178, 7.612], [-8.467, -1.192, 7.612], [-5.43, 1.244, 8.087], [-11.604, -3.126, 8.087], [-6.812, -3.35, 8.087], [-12.986, -7.72, 8.087], [-1.53, -1.082, 9.212], [-7.704, -5.452, 9.212], [-7.708, 1.101, 9.212], [-13.882, -3.268, 9.212], [-4.616, 0.005, 9.183], [-10.79, -4.365, 9.183], [-7.71, -2.17, 9.183], [-13.883, -6.54, 9.183], [-3.015, 1.014, 9.175], [-9.189, -3.355, 9.175], [-6.226, -0.996, 9.175], [-12.399, -5.365, 9.175], [-2.43, 3.291, 10.459], [-8.604, -1.079, 10.459], [-3.884, -1.201, 10.459], [-10.058, -5.57, 10.459], [-5.257, 1.106, 10.608], [-11.431, -3.263, 10.608], [-6.884, -3.141, 10.608], [-13.058, -7.511, 10.608], [-6.159, -1.076, 11.877], [-12.325, -5.439, 11.845], [-3.073, 1.095, 11.818], [-9.229, -3.225, 11.877], [-6.15, -4.337, 11.868], [-12.341, -8.729, 11.855], [-6.144, 2.206, 11.86], [-12.33, -2.167, 11.87], [-7.626, 1.037, 11.863], [-13.828, -3.355, 11.873], [-1.594, -0.976, 11.804], [-7.759, -5.349, 11.853], [-3.872, -1.01, 13.123], [-10.088, -5.412, 13.138], [-2.348, 3.136, 13.07], [-8.462, -1.136, 13.122], [-6.834, -3.284, 13.334], [-13.04, -7.716, 13.352], [-5.332, 1.24, 13.334], [-11.604, -3.129, 13.346], [-1.495, -1.086, 14.492], [-7.69, -5.355, 14.487], [-4.58, -0.012, 14.541], [-10.787, -4.358, 14.484], [-7.69, 1.147, 14.509], [-13.883, -3.26, 14.52], [-7.713, -2.099, 14.608], [-13.906, -6.497, 14.484], [-3.022, 1.059, 14.714], [-9.26, -3.251, 14.422], [-6.148, -1.005, 14.426], [-12.39, -5.39, 14.385], [-14.705, -5.326, 15.705], [-8.608, -0.833, 15.764], [-3.637, -1.194, 15.813], [-10.249, -5.35, 15.995], [-18.492, -3.58, 17.133], [-15.838, -4.614, 17.404], [-16.48, -1.541, 17.362], [-20.461, -5.581, 17.452], [-17.932, -6.751, 17.396], [-22.285, -7.673, 17.484], [-19.81, -8.815, 17.536], [-24.194, -9.619, 17.548], [-24.737, -6.476, 17.396], [-26.223, -11.402, 17.552], [-26.811, -8.332, 17.468], [-18.715, -1.979, 19.724], [-16.189, -3.16, 19.802], [-13.654, -4.382, 19.799], [-20.639, -3.958, 19.795], [-18.131, -5.143, 19.744], [-22.582, -5.984, 19.827], [-20.062, -7.15, 19.839], [-24.537, -7.969, 19.845], [-22.011, -9.175, 19.818], [-26.531, -9.94, 19.818], [-23.987, -11.159, 19.85], [-18.398, -3.58, 22.16], [-15.869, -4.772, 22.16], [-16.434, -1.594, 22.16], [-20.361, -5.566, 22.16], [-17.833, -6.758, 22.16], [-22.325, -7.552, 22.16], [-19.797, -8.744, 22.16], [-24.289, -9.538, 22.16], [-24.854, -6.36, 22.16], [-26.253, -11.524, 22.16], [-26.817, -8.347, 22.16], [-18.68, -1.991, 24.49], [-16.151, -3.183, 24.49], [-13.623, -4.374, 24.49], [-20.644, -3.977, 24.49], [-18.115, -5.169, 24.49], [-22.607, -5.963, 24.49], [-20.079, -7.155, 24.49], [-24.571, -7.95, 24.49], [-22.043, -9.141, 24.49], [-26.535, -9.936, 24.49], [-24.007, -11.127, 24.49]]}, "notes_on_the_results": {"warnings": ["The ceramic's highest atom, from which the height is taken, is one O that stands 0.43 Å higher than the top of the bare face. It needn't have risen alone."]}, "run_times": ["search of a film's placings with PET-MAD (124 atoms): 159 s on 16 vCPUs (AMD EPYC).", "r²SCAN+rVV10 relaxation of a slab, 5 runs (44 to 124 atoms): 59 to 909 s each on 16 vCPUs (AMD EPYC, Intel Xeon).", "r²SCAN+rVV10 levels of a slab (124 atoms): 189 s on 16 vCPUs (Intel Xeon)."]}